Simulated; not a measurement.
{"formula": "TlZn2NpBr8", "space_group": "R-3", "property": "magnetic ground state among collinear orders", "method": {"name": "r²SCAN+rVV10", "program": "dft", "known_error": "On compounds of Ce, Yb and the actinides in our tests, it told rightly whether a magnet has a net moment or is an antiferromagnet in 29 of 41, and gave moments to 30 of 43 that have no magnetic order."}, "notes": ["The moments are spins alone, and a site's is that within a sphere whose radius is about 0.4 of its atom's shortest bond.", "The values with spin–orbit coupling rest on a further run, with no atom moved and the spins started along c. All the others leave it out. A small change in an actinide's spin doesn't show that the coupling matters little.", "A partly filled 5f shell has several states in r²SCAN, and a calculation can end in one that is up to 0.1 eV per atom above the lowest, with another gap and another ranking of the magnetic orders.", "The moments on neptunium are the spins alone, without the orbital moment, which opposes the spin and is usually as large or larger. The real moments on neptunium, and their order, may be quite different, or they may vanish.", "r²SCAN puts the filled 5f levels of neptunium too high and the empty ones too low, so the real gap may be much wider than r²SCAN's, as it was by 1.5 to 2 eV in our tests of three dioxides."], "caution": "Some of these results are doubtful; see the notes after them.", "structure": {"cell": {"a": 6.681, "c": 29.16}, "sites": [["Tl", "3a", 0, 0, 0], ["Zn", "6c", 0, 0, 0.2566], ["Np", "3b", 0, 0, 0.5], ["Br", "6c", 0, 0, 0.336], ["Br", "18f", -0.0061, 0.3108, 0.1075]], "relaxed_in": "r²SCAN+rVV10", "starting_structure": "a calculated one from the Alexandria database"}, "values": {"magnetic_order": "ferromagnetic", "kind_of_order_is_decided_in_this_method": false, "net_moment_μB_per_formula_unit": 4.0, "magnetisation_T": 0.12, "site_moments_μB": {"Np": 3.76}, "with_spin_orbit": {"sizes_of_spin_moments_μB": {"Np": 3.63}, "net_spin_moment_μB_per_formula_unit": 3.88}, "without_it_on_the_same_k_points": {"sizes_of_spin_moments_μB": {"Np": 3.76}, "net_spin_moment_μB_per_formula_unit": 4.0}, "list_of_orders": [{"order": "spins opposed in 2/3 of the Np–Np pairs at 6.68 Å and 1/3 at 10.46 Å", "energy_meV_per_magnetic_atom": -0.1}, {"order": "spins opposed in 2/3 of the Np–Np pairs at 6.68 Å and 2/3 at 10.46 Å", "energy_meV_per_magnetic_atom": -0.1}, {"order": "parallel spins", "energy_meV_per_magnetic_atom": 0}, {"order": "spins opposed in none of the Np–Np pairs at 6.68 Å and all at 10.46 Å", "energy_meV_per_magnetic_atom": 0.2}]}, "ground_state": {"method": "r²SCAN+rVV10", "program": "dft", "energy_above_hull_meV_per_atom": 73}, "notes_on_the_results": {"notes": ["By their coarse meshes of k-points, the list's energies can be several meV off.", "The lowest orders that were compared lie within 1 meV per magnetic atom of each other, so in this method the crystal would order only below about 10 K, if at all, unless other pairs of spins couple more strongly.", "The magnetic order is undecided, since the lowest states are too close to rank with confidence. One of them has opposed spins and no net moment, and the values are for another.", "This is the lowest state found from four collinear starts. The list's distances and energies, per Np, are from rougher runs with fewer k-points, on the structure relaxed from parallel spins. With the full k-points, and relaxed only where that promised a gain, the best other state lies within 0.1 meV per Np of it."]}}